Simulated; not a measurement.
{"formula": "Ti2Pd2GaAl", "space_group": "P-6m2", "property": "magnetic moments under pressure", "method": {"name": "r²SCAN, from cells of slightly less and more volume with the shape and atoms relaxed, at 0 K", "program": "dft", "known_error": "In our tests of r²SCAN on three strongly magnetic metals, the net moment's fall with pressure was within 12% of the measured one in two of them, but three times too small in YFe₂, and in 29 crystals whose d ln m/d ln V was 1 or more, another meta-GGA found no magnetic order in half, and typically differed by a factor of two in the rest."}, "notes": ["The remaining notes are on the crystal's structure and ground state.", "r²SCAN can give a metal moments that are too large, or that the real one lacks, and can choose the wrong order."], "values": {"log_moment_slope_with_log_volume": 2.81, "hydrostatic_bulk_modulus_GPa": 143}, "structure": {"cell": {"a": 4.399, "c": 5.472}, "sites": [["Ti", "2g", 0, 0, 0.2572], ["Pd", "1c", "1/3", "2/3", 0], ["Pd", "1f", "2/3", "1/3", 0.5], ["Ga", "1d", "1/3", "2/3", 0.5], ["Al", "1e", "2/3", "1/3", 0]], "relaxed_in": "r²SCAN", "starting_structure": "a calculated one from the Open Quantum Materials Database"}, "ground_state": {"method": "r²SCAN", "program": "dft", "energy_above_hull_meV_per_atom": 20, "magnetic_order": "antiferromagnetic"}, "notes_on_the_results": {"notes": ["With 2% less and more volume (steps of 0.02 in ln V), and the shape and atoms relaxed, in the same magnetic order, the pressure changes by +2.97 and −2.74 GPa, which is a bulk modulus of 143 GPa. Each 1% of volume changes a by 0.24% and c by 0.52%.", "The integral of the spin density's size, which is 0.22 μB per atom, changes by −5.80% when squeezed and by +5.44% when stretched, so d ln m/d ln V is 2.81."]}, "run_times": {"this_property": ["r²SCAN relaxation in a fixed cell, 6 runs (24 atoms, 288 k-points, spin-polarised): from 92 s (1 step) to 2.8 min (4 steps) on 16 vCPUs (AMD EPYC), summing to 13 min."]}}